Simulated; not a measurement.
{"formula": "Ag5MgSbO6", "space_group": "P-31c", "property": "band gap under pressure", "method": {"name": "r²SCAN, from cells of slightly less and more volume with the shape and atoms relaxed, at 0 K", "program": "dft", "known_error": "In our tests of r²SCAN on nine mostly stiff crystals without moments, the gap's dE/d ln V was on average 1.0 eV from the measured one and its dE/dP 7 meV per GPa, though a soft crystal's error per GPa can be many times that."}, "notes": ["The slopes leave out spin–orbit coupling, which can change them.", "The remaining notes are on the crystal's structure and ground state.", "r²SCAN puts Cu's and Ag's filled d levels too high, so such a compound's gap is typically 0.8 to 1.5 eV too narrow, and can close."], "caution": "The crystal's structure or ground state is in some doubt; see the notes after the results.", "values": {"gap_slope_with_pressure_meV_per_GPa": 13.3, "gap_slope_with_log_volume_eV": -1.64, "least_direct_gap_slope_with_log_volume_eV": -1.64, "hydrostatic_bulk_modulus_GPa": 124}, "structure": {"cell": {"a": 5.649, "c": 12.541}, "sites": [["Ag", "4e", 0, 0, 0.1146], ["Ag", "6g", 0.5, 0, 0], ["Mg", "2c", "1/3", "2/3", 0.25], ["Sb", "2d", "2/3", "1/3", 0.25], ["O", "12i", 0.0147, 0.3981, 0.6615]], "relaxed_in": "r²SCAN", "starting_structure": "a guess, made by putting other elements into another crystal's structure, and relaxing or resizing it with learned potentials"}, "ground_state": {"method": "r²SCAN", "program": "dft", "energy_above_hull_meV_per_atom": 0, "band_gap_eV": 0.36, "band_gap_with_spin_orbit_eV": 0.36, "magnetic_order": "none"}, "notes_on_the_results": {"notes": ["With 1% less and more volume (steps of 0.01 in ln V), and the shape and atoms relaxed, the pressure changes by +1.28 and −1.20 GPa, which is a bulk modulus of 124 GPa. Each 1% of volume changes a by 0.40% and c by 0.20%.", "The r²SCAN gap changes by +17 meV when squeezed and by −16 meV when stretched, so dE/d ln V is −1.64 eV and dE/dP is 13.3 meV per GPa.", "The gap stays direct, so the least direct gap has nearly the same slope.", "The remaining notes are on the crystal's structure and ground state.", "The ground state's band edges weren't searched for again with spin–orbit coupling, so its gap with that may be too wide."]}, "run_times": {"this_property": ["r²SCAN relaxation in a fixed cell, 5 runs (26 atoms, 147 k-points): from 10 s (1 step) to 39 s (4 steps) on 16 vCPUs, summing to 1.8 min.", "r²SCAN single point with band energies, 3 runs (26 atoms, 75 k-points, bands at 30 k-points): 8 to 15 s each on 16 vCPUs, summing to 37 s.", "Together these used 39 vCPU-minutes."]}}